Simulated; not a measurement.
{"molecule": "Ir(PMe3)", "what": "The cross section and rate for the ionisation of (trimethylphosphine)iridium by electrons, with its polarisability, in the gas", "formula": "C3H9IrP", "ligands": {"PMe3": "trimethylphosphine"}, "about": "Each species is calculated as one molecule in vacuum, in its lowest form found. Molecules are chosen to fill series, and some have never been made.", "series": ["The ions of M(PMe3), in the gas", "The ions of IrL (L neutral), in the gas"], "method": {"structure": "The lowest form found of the neutral, a doublet, from starts that the learned potential OrbMol-v2 proposed. It was relaxed in ωB97X-D3(BJ), in PySCF.", "cross_section": "The binary-encounter-Bethe (BEB) model of Kim and Rudd (Phys. Rev. A 50, 3954), a formula with no fitted constant, on the binding and kinetic energies of Hartree–Fock orbitals from PySCF 2.15.1. Those are in def2-TZVP. The level with the largest share (89%) of the orbital that ωB97X-D3(BJ)'s ion lacks is moved to ωB97M-V's vertical ionisation energy, as is any that lies above that, and the others keep Hartree–Fock's energies, which are often too deep. The rates depend strongly on those levels, so they're rougher than the peak. It's the total over all the ions that a collision gives, but leaves out excitation followed by autoionisation. Orbitals of like energies are listed together. Atoms beyond Ne have that basis uncontracted, and SBKJC core potentials, after Huo and Kim (Chem. Phys. Lett. 319, 576). Ionisation from those cores is left out.", "on_G₀W₀'s_levels": "The same sum, on ωB97X-D3(BJ)'s orbitals in that basis, with their binding energies from PySCF's G₀W₀ (density-fitted, by analytic continuation), and with no level moved. Each estimates a band of the photoelectron spectrum, without spin–orbit coupling, though beyond about 20 eV a real band often breaks up into satellites. Levels that DFT puts deeper than 40 eV only keep DFT's energies, and are marked so. A level's make-up is Löwdin's, in the free atoms' orbitals. Each spin has levels of its own, which only roughly stand for the ion's multiplets.", "dipole_and_polarisability": "ωB97M-V without its VV10 term, in PySCF, with all electrons in x2c-TZVPPall and diffuse functions. The polarisability is the electronic part alone, from the dipole in small static fields."}, "checks_against_measurements": ["On 1 measured peak cross section of a transition metal's compound, BEB on Hartree–Fock's levels is off by 0.30 Å² (2.0%), but that is too few to judge. BEB on G₀W₀'s levels is off by 9.7%.", "The rates, and the cross sections away from the peak, aren't checked.", "On 23 measured first photoelectron bands of transition metals' compounds (mostly closed shells), G₀W₀ is off by a mean of 0.25 eV (2.6%) and at most 0.7 eV, which passes the limit of 5% that was set beforehand. Their deeper levels aren't checked.", "On 16 measured polarisabilities (of hydrides, halides, three metallocenes and OsO4), ωB97M-V is off by a mean of 0.31 Å³ (3.6%), which passes the limit of 6% that was set beforehand, as do its trends. It had no case like this one, so this counts as unchecked."], "vertical_ionisation_energy_eV": {"ωB97M-V": 6.71, "PBE0-D3(BJ)": 6.69, "r²SCAN-D4": 6.79, "B2GP-PLYP-D3(BJ)": 6.94, "CCSD(T)": 6.98}, "Hartree–Fock_orbitals_[binding_eV,kinetic_eV,electrons]": [[5.8, 19.0, 1, "moved to the ionisation energy"], [8.1, 33.0, 1], [8.8, 54.5, 2], [8.9, 52.9, 1], [9.5, 57.5, 1], [9.7, 54.2, 2], [10.4, 58.5, 1], [12.0, 30.4, 1], [12.6, 37.5, 1], [13.1, 29.5, 4], [14.9, 27.5, 2], [15.4, 26.3, 4], [16.2, 24.1, 4], [16.7, 22.8, 2], [20.2, 23.0, 2], [25.8, 33.6, 4], [28.4, 24.7, 2], [62.8, 60.1, 3], [65.5, 59.6, 3], [111.5, 45.6, 2], [305.6, 435.9, 6]], "BEB_cross_section_Å²": {"8 eV": 0.307, "10 eV": 1.23, "12 eV": 2.55, "15 eV": 4.72, "20 eV": 8.91, "30 eV": 14.6, "50 eV": 18.9, "70 eV": 19.5, "100 eV": 18.7, "200 eV": 14.6, "500 eV": 8.47, "1000 eV": 5.11}, "its_peak": {"eV": 68, "Å²": 19.5}, "BEB_rate_coefficient_for_Maxwellian_electrons_m³_per_s": {"kT = 2 eV": {"value": 1.5e-15, "with_the_methods'_highest_and_lowest_ionisation_energies": [1.3e-15, 1.5e-15]}, "kT = 3 eV": {"value": 7.8e-15, "with_the_methods'_highest_and_lowest_ionisation_energies": [7.4e-15, 7.9e-15]}, "kT = 5 eV": {"value": 3.7e-14, "with_the_methods'_highest_and_lowest_ionisation_energies": [3.6e-14, 3.7e-14]}, "kT = 10 eV": {"value": 1.6e-13, "with_the_methods'_highest_and_lowest_ionisation_energies": [1.6e-13, 1.6e-13]}}, "on_G₀W₀'s_levels": {"G₀W₀_levels_[binding_eV,kinetic_eV,electrons,make-up]": [[6.5, 30.2, 1, "52% Ir 6s, 42% Ir 5d"], [6.9, 55.0, 1, "99% Ir 5d"], [7.3, 31.6, 1, "50% Ir 6s, 42% Ir 5d"], [7.3, 53.3, 3, "92% Ir 5d"], [7.9, 54.2, 3, "92% Ir 5d"], [11.2, 33.9, 2, "35% P 3p, 28% Ir 5d"], [12.1, 29.8, 4, "57% C 2p"], [13.8, 28.2, 2, "59% C 2p, 39% H 1s"], [14.3, 26.7, 4, "59% C 2p, 36% H 1s"], [15.0, 24.3, 4, "58% C 2p, 29% H 1s"], [15.5, 22.8, 2, "55% C 2p, 29% H 1s"], [18.1, 23.8, 2, "35% C 2p, 27% P 3s"], [22.5, 34.4, 4, "52% C 2s, 36% H 1s"], [24.4, 24.3, 2, "41% C 2s, 24% P 3s"], [56.8, 60.4, 4, "100% Ir 5p", "DFT's"], [57.5, 60.4, 2, "100% Ir 5p", "DFT's"], [100.2, 46.7, 2, "99% Ir 5s", "DFT's"], [279.5, 435.5, 6, "99% C 1s", "DFT's"]], "BEB_cross_section_Å²": {"8 eV": 0.739, "10 eV": 2.7, "12 eV": 4.51, "15 eV": 7.51, "20 eV": 12.7, "30 eV": 19.2, "50 eV": 23.5, "70 eV": 23.9, "100 eV": 22.6, "200 eV": 17.4, "500 eV": 9.95, "1000 eV": 5.97}, "its_peak": {"eV": 64, "Å²": 24.0}, "BEB_rate_coefficient_for_Maxwellian_electrons_m³_per_s": {"kT = 2 eV": 2.8e-15, "kT = 3 eV": 1.3e-14, "kT = 5 eV": 5.7e-14, "kT = 10 eV": 2.2e-13}, "agreement": "Its first level, at 6.49 eV, is 4% below ωB97M-V's vertical ionisation energy without its spin–orbit shift. Its peak is 23% above that on Hartree–Fock's levels, and its rate at kT = 3 eV is 71% above theirs."}, "in_ωB97M-V": {"dipole_moment_D": 2.07, "mean_polarisability_Å³": 17.6}, "atoms_in_ωB97X-D3(BJ)_Å": "Ir 0.000 0.000 0.000; C -0.465 3.314 -0.049; P 0.686 1.953 -0.433; C 2.203 2.476 0.433; C 1.105 2.283 -2.176; H -0.707 3.290 1.023; H -0.027 4.291 -0.307; H -1.397 3.168 -0.614; H 3.017 1.779 0.188; H 2.495 3.498 0.142; H 2.032 2.438 1.518; H 1.461 3.317 -2.310; H 0.215 2.118 -2.800; H 1.887 1.581 -2.499", "run_times": ["ωB97X-D3(BJ) relaxations of a neutral species, with its vibrations, and its single points in four functionals and with spin–orbit coupling, and its ions at that structure, its Hartree–Fock orbitals and its dipole in small fields, in PySCF (14 atoms): 1,175 s on 8 vCPUs (AMD EPYC).", "ωB97X-D3(BJ) single points of a neutral and its cation, with the neutral's Hartree–Fock orbitals and G0W0 levels, in PySCF (14 atoms): 261 s on 8 vCPUs (Intel Xeon)."]}